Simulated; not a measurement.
{"formula": "BaCrUO6", "space_group": "C2", "property": "relaxed structure and formation energy", "method": {"name": "r²SCAN+U (U = 1 eV on Cr and 1 eV on uranium)", "program": "dft", "known_error": "On oxides and halides of Ce and uranium in our tests, it missed measured formation enthalpies by 0.04 eV per atom on average."}, "notes": ["A learned potential took the relaxation's first steps, and DFT finished it. No distortion of lower symmetry was looked for, except any that an order of spins or orbitals brings, so the crystal may be unstable against one.", "The values with spin–orbit coupling rest on a further run, with no atom moved and the spins started along c. All the others leave it out.", "The hull is built from a list of measured and predicted phases of these elements, in the same method. Most of those were relaxed by a learned potential and then loosely by DFT, which in a few left the potential's cell as it was.", "The energies of the metals with a U, and of O₂, F₂ and Cl₂, each have a shift that is fitted to measured formation enthalpies.", "A label such as O1 counts that element's sites, in the structure's order.", "The formation energy is relative to bcc Ba, Cr's fitted energy, uranium's fitted energy and O₂'s fitted energy.", "Our list of phases has no other structure of this formula, so none was compared.", "Uranium has no stable isotope, so this crystal is radioactive.", "The formation energy isn't corrected for spin–orbit coupling.", "r²SCAN+U can choose the wrong magnetic order, or give one to a crystal that really has none."], "caution": "Some of these results are doubtful; see the notes after them.", "structure": {"cell": {"a": 5.482, "b": 9.162, "c": 5.719, "beta": 91.41}, "sites": [["Ba", "2a", 0, 0, 0], ["Cr", "2b", 0, 0.6771, 0.5], ["U", "2b", 0, 0.3352, 0.5], ["O", "4c", 0.1191, 0.509, 0.6908], ["O", "4c", 0.1675, 0.8021, 0.6935], ["O", "4c", 0.2004, 0.1876, 0.689]], "relaxed_in": "r²SCAN+U (U = 1 eV on Cr and 1 eV on uranium)", "before_relaxation": {"source": "a calculated one from the Alexandria database", "space_group": "C2", "cell": {"a": 5.522, "b": 9.292, "c": 5.779, "beta": 91.13}, "sites": [["Ba", "2a", 0, 0, 0], ["Cr", "2b", 0, 0.675, 0.5], ["U", "2b", 0, 0.3351, 0.5], ["O", "4c", 0.118, 0.5087, 0.6911], ["O", "4c", 0.1725, 0.804, 0.6924], ["O", "4c", 0.1987, 0.1882, 0.6895]]}}, "values": {"formation_energy_eV_per_atom": -2.876, "energy_above_hull_meV_per_atom": 113, "band_gap_eV": 0.81, "gap_is_direct": false, "least_direct_gap_eV": 1.01, "density_g_per_cm3": 6.05, "volume_Å3_per_atom": 15.95, "magnetic_order": "ferromagnetic", "kind_of_order_is_decided_in_this_method": false, "net_moment_μB_per_formula_unit": 2.0, "band_gap_with_spin_orbit_eV": 0.78, "dimensions_of_bonding": 3, "is_polar": true, "nearest_neighbours_Å": {"Cr–O": 1.83, "U–O": 2.03, "Ba–O": 2.7}, "neighbours": {"Ba": "6 O (4 at 2.70 and 2 at 2.72 Å) [BaO₆ octahedron, angles 81 to 102°]", "Cr": "6 O (2 at 1.83 and 4 at 1.99 Å) [CrO₆ octahedron, angles 78 to 102°]", "U": "6 O (2 at 2.03, 2 at 2.04 and 2 at 2.18 Å) [UO₆ octahedron, angles 74 to 97°]", "O1": "1 Cr at 1.99 Å, 1 U at 2.03 Å and 1 Ba at 2.70 Å", "O2": "1 Cr at 1.83 Å, 1 U at 2.18 Å and 1 Ba at 2.70 Å", "O3": "1 Cr at 1.99 Å, 1 U at 2.04 Å and 1 Ba at 2.72 Å"}, "shortest_distances_of_other_pairs_Å": {"Cr–U": 3.1}, "lowest_mixture_of_other_formulas": [{"formula": "BaCrO4", "space_group": "Pnma", "share_of_atoms": 0.333, "formation_energy_eV_per_atom": -2.51, "structure_is_from": "the Materials Project"}, {"formula": "BaUO4", "space_group": "Pbcm", "share_of_atoms": 0.333, "formation_energy_eV_per_atom": -3.41, "structure_is_from": "the Materials Project"}, {"formula": "CrUO4", "space_group": "Pbcn", "share_of_atoms": 0.333, "formation_energy_eV_per_atom": -3.049, "structure_is_from": "the Materials Project"}], "energy_above_that_mixture_meV_per_atom": 113}, "notes_on_the_results": {"notes": ["Through its 6 O, Ba shares corners with 6 Cr and 6 U. Through its 6 O, Cr shares edges with 3 U, and corners with 6 Ba. Through its 6 O, U shares edges with 3 Cr, and corners with 6 Ba.", "The magnetic order is undecided, since the lowest states are too close to rank with confidence.", "Occupations of the d and f shells' natural orbitals, out of 1 for each spin, with U = 1 eV on Cr and 1 eV on uranium: Cr, majority 0.97, 0.96, 0.43, 0.38, 0.34 and minority 0.33, 0.31, 0.22, 0.14 × 2; U, majority 0.34, 0.32, 0.24, 0.15, 0.13, 0.12, 0.03 and minority 0.33, 0.30, 0.21, 0.14, 0.12, 0.11, 0.03.", "The electrons with a U may settle in several states, and this is the lowest that a search found in this cell.", "The band gap is indirect, from the zone-boundary point k = (0, 0, 0.5) to the zone-boundary point k = (0, 1, 0). Both edges of the gap belong to the majority spin. The least direct gap within one spin lies at the zone-boundary point k = (0, 1, 0). Here k is in the reciprocal axes of the conventional cell.", "In our tests on oxides of tetravalent or pentavalent Cr, so narrow a gap in r²SCAN with a U was typically a quarter of HSE06's. So it may be several times too narrow, though the only one that we could set against measurement was too wide."]}, "run_times": {"relaxation_and_ground_state": ["The learned potential PET-OMat, first guess at the structure, which DFT may not use (9 atoms): 10 s on 4 vCPUs (Intel Xeon).", "r²SCAN+U single point, 13 runs: from 22 s (9 atoms, 32 k-points, spin-polarised, light settings) to 91 s (18 atoms, 48 k-points, spin-polarised, light settings) on 4 vCPUs (Intel Xeon), summing to 11 min.", "r²SCAN+U single point, 3 runs (spin-polarised): from 32 s (18 atoms, 48 k-points, light settings) to 34 s (9 atoms, 256 k-points) on 16 vCPUs (Intel Xeon), summing to 99 s.", "r²SCAN+U search for the lowest filling of the orbitals, 2 runs (9 atoms, 3×3×3 k-mesh, spin-polarised, light settings): 21 to 74 s each on 4 vCPUs (Intel Xeon).", "r²SCAN+U relaxation, 3 runs (spin-polarised): from 63 s (9 atoms, 256 k-points, 2 steps) to 2.3 min (9 atoms, 128 k-points, 13 steps) on 16 vCPUs (Intel Xeon), summing to 4.9 min.", "r²SCAN+U single point with band energies, 2 runs (9 atoms, 256 k-points, spin-polarised): 31 s (bands at 10 k-points) and 65 s (bands at 245 k-points) on 16 vCPUs (Intel Xeon).", "r²SCAN+U single point with band energies (9 atoms, 96 k-points, bands at 16 k-points, spin-polarised): 74 s on 4 vCPUs (Intel Xeon).", "r²SCAN+U+SOC single point with band energies (9 atoms, 96 k-points, bands at 16 k-points): 84 s on 16 vCPUs (Intel Xeon).", "Together these used 3.4 vCPU-hours."]}}